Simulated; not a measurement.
{"material": "amorphous Al₃₈K₂₅Ca₂₁Si₁₆ oxide", "nominal_atomic_percent": {"Al": 17.08, "Ca": 9.44, "K": 11.24, "O": 55.06, "Si": 7.19}, "how_its_cells_were_made": "The learned potential PET-MAD-S 1.6 cooled 6 melts of about 99 atoms (starting temperature 3500 to 4200 K) at 78 to 93 K/ps, with its pressure corrected to DFT's, to 45% of their starting temperature, and then to 300 K in a few ps. VASP, in r²SCAN+rVV10 without spin, then relaxed each glass's atoms and volume at 0 K. Springs kept the hot anions from pairing. So fast a quench leaves more disorder than a real glass has, and the composition may really crystallise or unmix.", "cell": "Number 5 of 6. One cell's values scatter about the glass's.", "atoms_in_the_cell": {"Al": 17, "Ca": 10, "K": 11, "O": 55, "Si": 7}, "structure": {"method": "A learned potential's quench, last relaxed in r²SCAN+rVV10 by our DFT code.", "cubic_cell_side_angstrom": 11.296, "positions_angstrom": {"Al": [[1.45, 2.41, 6.96], [8.62, 2.23, 10.53], [5.14, 11.2, 2.77], [11.16, 9.16, 4.86], [1.01, 10.48, 7.67], [4.01, 5.72, 9.47], [4.24, 4.2, 7.13], [2.78, 8.16, 3.98], [5.63, 9.19, 4.78], [2.99, 1.79, 2.23], [0.66, 2.94, 3.64], [3.48, 2.92, 4.7], [6.42, 0.28, 9.8], [8.27, 5.23, 9.77], [6.11, 7.67, 9.87], [6.01, 3.39, 9.1], [6.32, 2.34, 4.22]], "Ca": [[2.35, 5.15, 2.16], [6.23, 1.14, 6.75], [4.69, 5.99, 4.22], [6.52, 6.25, 7.11], [2.4, 10.99, 5.05], [3.78, 8.22, 6.92], [8.5, 8.06, 5.04], [10.79, 6.33, 3.59], [5.12, 8.01, 1.3], [3.32, 0.75, 8.78]], "K": [[9.11, 9.69, 10.11], [8.6, 0.46, 3.08], [10.41, 7.42, 8.07], [0.58, 9.97, 1.61], [1.37, 5.55, 6.36], [2.02, 8.44, 10.09], [8.16, 8.41, 1.92], [9.55, 0.38, 6.91], [0.84, 1.8, 11.01], [8.94, 3.84, 5.62], [5.57, 3.42, 1.01]], "O": [[1.25, 1.91, 2.36], [0.95, 4.64, 3.82], [9.38, 4.81, 8.41], [10.53, 7.47, 1.57], [9.1, 6.07, 11.01], [8.12, 4.17, 2.04], [3.75, 1.43, 0.68], [1.19, 0.97, 7.87], [1.32, 9.1, 3.83], [10.72, 7.54, 5.46], [11.2, 3.32, 7.11], [10.61, 4.87, 1.53], [6.5, 4.15, 4.04], [2.25, 5.79, 9.23], [6.06, 7.55, 5.26], [4.53, 7.09, 10.44], [4.86, 1.98, 5.23], [6.17, 10.11, 6.22], [6.31, 6.19, 2.39], [7.03, 6.28, 9.24], [9.61, 2.55, 0.64], [0.06, 9.65, 8.82], [2.36, 10.83, 10.91], [5.77, 1.67, 8.93], [7.2, 10.71, 8.45], [1.74, 2.3, 5.14], [0.31, 3.98, 9.6], [3.53, 3.32, 2.97], [2.11, 4.31, 0.18], [6.81, 8.61, 11.1], [9.71, 9.58, 3.96], [4.72, 4.2, 9.87], [5.75, 8.44, 8.26], [6.0, 3.87, 7.4], [2.88, 7.07, 5.3], [4.34, 5.92, 7.71], [3.76, 4.43, 5.48], [0.41, 6.29, 10.87], [2.77, 10.16, 7.5], [8.15, 8.51, 7.22], [0.36, 10.39, 6.02], [7.62, 1.74, 5.22], [9.7, 2.25, 9.11], [3.54, 0.53, 3.31], [6.23, 9.88, 3.32], [3.0, 2.98, 7.6], [8.52, 5.98, 3.95], [3.91, 9.36, 4.7], [7.52, 3.62, 10.11], [6.12, 1.38, 2.76], [4.85, 10.97, 10.24], [3.37, 7.2, 2.61], [7.75, 0.77, 10.79], [4.45, 10.25, 1.39], [10.18, 2.92, 3.28]], "Si": [[1.33, 5.04, 10.32], [10.45, 3.57, 8.54], [9.63, 3.58, 1.89], [3.81, 11.15, 0.19], [7.37, 5.2, 3.1], [10.43, 6.23, 0.59], [6.86, 9.41, 7.54]]}}, "density": {"method": "The volume that VASP's r²SCAN+rVV10 gave after the learned potential's quench.", "known_error": "It was 4% from the measured density (root mean square) in 45 oxide glasses and dense films.", "g_per_cm3": 2.73}, "thermal_conductivity": {"method": "Calculated by the harmonic theory of Allen and Feldman, in r²SCAN+rVV10 without spin, by our plane-wave PAW DFT code. That relaxed the cell's atoms again at its volume, to 0.003 eV/Å, and found its force constants by perturbation theory, at 500 eV and Γ. They were interpolated to 4×4×4 wavevectors, with the long-ranged forces of the Born charges. A mode's diffusivity sums its couplings to the others by the heat flux, and we gave that sum's delta function a Gaussian's standard deviation of 1.2 meV, which is four spacings of the lower half of the modes. The modes have Bose–Einstein statistics, and the structure is frozen at every temperature. Anharmonicity, the long free paths of sound waves, any electrons' heat and a film's interfaces are left out.", "known_error": "It usually reads low, and it failed its check on films. For about 55 bulk oxide glasses at room temperature, it gave a median 0.8 of the measured value, and 0.65 to 1.1 for eight in ten. About a quarter of those were measured as diffusivities, which we multiplied by our own heat capacities. For 19 oxide and nitride films the median was 0.8 too, but that range was 0.5 to 1.6, and it predicted the changes between one laboratory's films no better than assuming none. In–Zn and In–Ga–Zn oxides read 0.45 to 0.75, and no oxide of Hf or Zr could be checked. Other temperatures are nearly unchecked, and the cold values can be much lower still, as Si₃N₄'s was at 100 K.", "at_300_k_w_per_m_k": 0.754, "along_x_y_and_z_at_300_k_w_per_m_k": [0.812, 0.682, 0.768], "by_temperature_w_per_m_k": {"100 K": 0.419, "150 K": 0.559, "200 K": 0.649, "250 K": 0.711, "300 K": 0.754, "400 K": 0.809, "500 K": 0.841, "600 K": 0.86}}, "dielectric_response": {"method": "Perturbation theory in r²SCAN+rVV10 by our DFT code, on a shifted 2×2×2 mesh, with the ions' part from the harmonic modes at Γ. One soft mode can dominate that part in a cell.", "known_error": "These weren't themselves checked against measurements. In 356 oxide cells both constants were a median 2% above those of a method in VASP, whose static constant erred by about 25% against measured oxides. That one was 1.6 to 1.8 times too high for five of nine films with much La or Zr, and only 0.4 to 0.6 of the four highest measured constants, those of Nb₂O₅, SrTa₂O₆, LaLuO₃ and a bismuth borate.", "electronic_dielectric_constant": 2.62, "static_dielectric_constant": 8.44, "mean_born_charges_e": {"Al": 2.46, "Ca": 2.25, "K": 1.18, "O": -1.79, "Si": 2.98}}, "run_times": ["r²SCAN+rVV10 relaxation, perturbation theory with a field and Allen–Feldman sums in our DFT code (100 atoms): 597 s on 16 vCPUs (AMD EPYC)."]}